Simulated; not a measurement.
{"material": "amorphous Hf₄₆La₃₉Ta₁₅ oxide", "nominal_atomic_percent": {"Hf": 15.97, "La": 13.54, "O": 65.28, "Ta": 5.21}, "how_its_cells_were_made": "The learned potential PET-MAD-S 1.6 cooled 6 melts of about 99 atoms (starting temperature 4000 to 4500 K) at 88 to 99 K/ps, with its pressure corrected to DFT's, to 45% of their starting temperature, and then to 300 K in a few ps. VASP, in r²SCAN+rVV10 without spin, then relaxed each glass's atoms and volume at 0 K. Springs kept the hot anions from pairing. So fast a quench leaves more disorder than a real glass has, and the composition may really crystallise or unmix.", "cell": "Number 4 of 6. One cell's values scatter about the glass's.", "atoms_in_the_cell": {"Hf": 16, "La": 13, "O": 64, "Ta": 5}, "structure": {"method": "A learned potential's quench, last relaxed in r²SCAN+rVV10 by our DFT code.", "cubic_cell_side_angstrom": 11.159, "positions_angstrom": {"Hf": [[1.58, 4.25, 0.14], [11.07, 5.88, 8.06], [2.16, 0.37, 5.92], [9.1, 8.01, 5.83], [8.57, 2.4, 3.48], [1.94, 10.58, 11.11], [7.4, 10.5, 8.35], [0.82, 3.23, 5.3], [9.82, 4.07, 10.55], [8.39, 8.66, 1.56], [6.22, 7.68, 3.67], [2.96, 0.3, 2.96], [8.33, 11.12, 5.53], [0.38, 2.2, 2.19], [3.97, 10.87, 8.65], [0.81, 7.2, 0.73]], "La": [[10.88, 10.03, 3.48], [4.22, 4.95, 6.41], [2.94, 7.52, 9.15], [7.65, 2.94, 8.08], [5.03, 8.6, 0.64], [7.52, 6.61, 9.19], [10.32, 5.96, 3.28], [3.32, 5.21, 2.92], [2.16, 8.06, 5.44], [10.96, 9.4, 8.52], [1.28, 1.98, 8.97], [6.78, 5.06, 1.71], [5.07, 1.71, 0.33]], "O": [[4.81, 8.67, 4.69], [1.22, 0.34, 1.75], [4.47, 7.29, 7.2], [5.85, 0.46, 8.98], [0.3, 7.27, 9.9], [5.31, 6.37, 10.28], [3.8, 9.84, 6.87], [6.7, 8.61, 8.15], [10.95, 5.29, 0.75], [3.8, 10.69, 1.31], [2.13, 10.02, 4.08], [7.29, 0.78, 0.31], [8.08, 7.05, 2.78], [0.16, 0.1, 10.35], [9.4, 10.47, 1.44], [2.04, 9.88, 9.14], [7.52, 8.05, 11.12], [3.16, 0.76, 10.24], [8.29, 0.93, 7.36], [1.3, 7.26, 7.47], [6.5, 10.45, 6.39], [8.84, 10.46, 9.77], [7.03, 7.75, 5.62], [6.63, 2.69, 2.61], [8.37, 4.43, 3.35], [2.64, 3.76, 5.0], [8.17, 5.0, 11.1], [4.08, 0.65, 4.72], [4.77, 4.13, 0.84], [10.72, 3.39, 3.67], [9.07, 9.73, 6.97], [5.09, 6.85, 2.21], [0.26, 4.75, 6.46], [9.02, 5.97, 5.39], [1.41, 6.51, 2.61], [7.08, 0.92, 4.24], [5.75, 3.53, 9.47], [1.83, 3.54, 2.0], [10.43, 8.05, 1.75], [4.16, 1.95, 2.55], [0.26, 2.66, 0.16], [3.41, 5.15, 8.59], [9.14, 2.24, 9.99], [9.62, 7.3, 7.74], [8.26, 3.1, 5.54], [6.6, 9.2, 2.35], [0.77, 1.79, 6.65], [8.75, 9.48, 4.38], [0.52, 4.37, 9.43], [3.04, 1.17, 7.56], [0.9, 10.16, 6.47], [6.09, 5.57, 4.23], [2.15, 8.67, 0.49], [9.5, 1.98, 1.69], [3.35, 6.29, 4.85], [6.83, 5.02, 7.03], [1.44, 1.42, 4.05], [2.61, 5.97, 0.07], [10.85, 7.91, 4.78], [9.26, 4.8, 8.73], [9.72, 0.86, 4.34], [3.0, 3.25, 10.33], [5.55, 3.2, 5.28], [4.49, 9.24, 9.73]], "Ta": [[7.54, 4.85, 5.26], [5.44, 1.88, 4.04], [9.08, 0.61, 0.02], [5.45, 8.75, 6.49], [4.45, 4.67, 10.13]]}}, "density": {"method": "The volume that VASP's r²SCAN+rVV10 gave after the learned potential's quench.", "known_error": "It was 4% from the measured density (root mean square) in 45 oxide glasses and dense films.", "g_per_cm3": 7.88}, "thermal_conductivity": {"method": "Calculated by the harmonic theory of Allen and Feldman, in r²SCAN+rVV10 without spin, by our plane-wave PAW DFT code. That relaxed the cell's atoms again at its volume, to 0.003 eV/Å, and found its force constants by perturbation theory, at 500 eV and Γ. They were interpolated to 4×4×4 wavevectors, with the long-ranged forces of the Born charges. A mode's diffusivity sums its couplings to the others by the heat flux, and we gave that sum's delta function a Gaussian's standard deviation of 1 meV, which is four spacings of the lower half of the modes. The modes have Bose–Einstein statistics, and the structure is frozen at every temperature. Anharmonicity, the long free paths of sound waves, any electrons' heat and a film's interfaces are left out.", "known_error": "It usually reads low, and it failed its check on films. For about 55 bulk oxide glasses at room temperature, it gave a median 0.8 of the measured value, and 0.65 to 1.1 for eight in ten. About a quarter of those were measured as diffusivities, which we multiplied by our own heat capacities. For 19 oxide and nitride films the median was 0.8 too, but that range was 0.5 to 1.6, and it predicted the changes between one laboratory's films no better than assuming none. In–Zn and In–Ga–Zn oxides read 0.45 to 0.75, and no oxide of Hf or Zr could be checked. Other temperatures are nearly unchecked, and the cold values can be much lower still, as Si₃N₄'s was at 100 K.", "at_300_k_w_per_m_k": 0.721, "along_x_y_and_z_at_300_k_w_per_m_k": [0.712, 0.708, 0.744], "by_temperature_w_per_m_k": {"100 K": 0.386, "150 K": 0.514, "200 K": 0.608, "250 K": 0.674, "300 K": 0.721, "400 K": 0.779, "500 K": 0.811, "600 K": 0.83}}, "dielectric_response": {"method": "Perturbation theory in r²SCAN+rVV10 by our DFT code, on a shifted 2×2×2 mesh, with the ions' part from the harmonic modes at Γ. One soft mode can dominate that part in a cell.", "known_error": "These weren't themselves checked against measurements. In 356 oxide cells both constants were a median 2% above those of a method in VASP, whose static constant erred by about 25% against measured oxides. That one was 1.6 to 1.8 times too high for five of nine films with much La or Zr, and only 0.4 to 0.6 of the four highest measured constants, those of Nb₂O₅, SrTa₂O₆, LaLuO₃ and a bismuth borate.", "electronic_dielectric_constant": 4.23, "static_dielectric_constant": 21.9, "mean_born_charges_e": {"Hf": 4.77, "La": 4.28, "O": -2.5, "Ta": 5.65}}, "run_times": ["r²SCAN+rVV10 relaxation, perturbation theory with a field and Allen–Feldman sums in our DFT code (98 atoms): 753 s on 16 vCPUs (AMD EPYC)."]}